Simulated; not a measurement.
{"formula": "Pt2Bi3Te", "space_group": "P-3m1", "property": "orbital make-up of the electronic states", "method": {"name": "r²SCAN+rVV10, with Löwdin's projections of the states", "program": "our DFT code", "known_error": "In our tests on 61 crystals, our DFT code and VASP agreed within 0.05 eV on a centre and 1 point on a share nine times in ten, but another choice of orbitals often changes a share by 10 to 60% of itself, and typically moves a centre by 0.1 eV, or by 0.3 for an early metal's d and 0.7 for a metal's p."}, "notes": ["Our DFT code projects the states on free atoms' orbitals, made orthogonal by Löwdin's method, and our own script averages over energy, so counts and shares are approximate.", "A shell's centre is the mean energy of the middle 80% of its filled states, over all its element's atoms, and its marks are the means around their 10% and 90% points. Its count includes its share of the bonds, so a formally empty shell has one too.", "Energies are from the Fermi level, and states are counted down to −12 eV, or −17 for Bi 6s, Bi 6p, Te 5s and Te 5p. A shell may have gaps between its marks, so its centre is a mean and needn't be a level. Weight in a distant band can pull a mark far out, and the centre too.", "Densities of states are of both spins, and are converged to about 5%, except beside narrow peaks and in dips. Those at the Fermi level are averaged over about 0.1 eV, so beside a steep edge they take in its tail.", "The rest of the states lies in shells that aren't named, such as most elements' outer s, or in no orbital, as between the atoms. Most metals' empty p shells aren't projected on, so their neighbours' counts and shares take in part of that weight.", "These states are calculated without spin–orbit coupling, which would split Bi 6p, Pt 5d and Te 5p."], "caution": "The crystal's structure or ground state is in some doubt; see the notes after the results.", "structure": {"cell": {"a": 8.121, "c": 5.548}, "sites": [["Pt", "1a", 0, 0, 0], ["Pt", "3e", 0.5, 0, 0], ["Bi", "6i", 0.1637, 0.8363, 0.2691], ["Te", "2d", "1/3", "2/3", 0.7769]], "relaxed_in": "r²SCAN+rVV10", "starting_structure": "a calculated one from the Alexandria database"}, "values": {"filled_shells": {"Pt 5d": {"electrons_per_atom": 9.0, "centre_eV": -3.65, "lower_mark_eV": -5.2, "upper_mark_eV": -2.1}, "Bi 6s": {"electrons_per_atom": 1.9, "centre_eV": -10.96, "lower_mark_eV": -12.3, "upper_mark_eV": -5.7}, "Bi 6p": {"electrons_per_atom": 3.1, "centre_eV": -3.01, "lower_mark_eV": -6.3, "upper_mark_eV": -0.5}, "Te 5s": {"electrons_per_atom": 1.8, "centre_eV": -11.92, "lower_mark_eV": -13.1, "upper_mark_eV": -6.6}, "Te 5p": {"electrons_per_atom": 4.1, "centre_eV": -3.77, "lower_mark_eV": -6.1, "upper_mark_eV": -1.1}}, "states_at_the_fermi_level_per_eV_per_atom": 0.43, "mean_states_per_eV_per_atom_in_ranges_from_the_fermi_level": {"−1.5 to 0 eV": 0.52, "−0.3 to 0 eV": 0.44, "0 to 0.3 eV": 0.38, "0 to 1.5 eV": 0.43}, "shares_at_the_fermi_level_percent": {"Bi 6p": 69, "Pt 5d": 13, "Te 5p": 7, "Bi 6s": 3, "Te 5s": 1, "the rest": 6}, "states_at_the_fermi_level_per_eV_per_atom_of_its_element": {"Pt 5d": 0.17, "Bi 6s": 0.027, "Bi 6p": 0.6, "Te 5s": 0.025, "Te 5p": 0.19}}, "ground_state": {"method": "r²SCAN+rVV10", "program": "our DFT code", "energy_above_hull_meV_per_atom": 22, "magnetic_order": "none"}, "notes_on_the_results": {"notes": ["Within 1.5 eV of the Fermi level the density of states, per eV and atom and averaged over about 0.1 eV, is highest (0.71) at the lower end of that range. Within 1.5 eV of the Fermi level it is lowest (0.35) at +0.35 eV.", "The remaining notes are on the crystal's structure and ground state.", "Another structure of this formula, one built by analogy with a form of Pt₂Bi₃Sb, in space group P2_1, lies 14 meV per atom below the crystal."]}, "run_times": {"this_property": ["Our DFT code, r²SCAN+rVV10 single point with density of states (12 atoms, 175 k-points, 1,200-point k-mesh for the density of states): 35 s on 16 vCPUs (AMD EPYC)."]}}